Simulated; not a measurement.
{"formula": "Ag3Au13", "space_group": "Amm2", "property": "relaxed structure and formation energy", "method": {"name": "r²SCAN", "program": "dft", "known_error": "On alloys and other crystals with few anions or none in our tests, it missed measured formation enthalpies by 0.05 eV per atom and volumes by 1.5% on average. Its competing phases and elements may have used any of our builds. Put on one zero, their energies agreed within 0.13 meV per atom in nine of ten, but about one magnetic run in fifty ended in another state."}, "notes": ["A learned potential took the relaxation's first steps, and DFT finished it. No distortion of lower symmetry was looked for, except any that an order of spins or orbitals brings, so the crystal may be unstable against one.", "The values with spin–orbit coupling rest on a further run, with no atom moved. All the others leave it out.", "The hull is built from a list of measured and predicted phases of these elements, in the same method. Most of those were relaxed by a learned potential and then loosely by DFT, which in a few left the potential's cell as it was.", "In our tests the cohesive energies of 22 transition metals missed by 0.4 eV per atom on average, and a compound carries its elements' errors in proportion.", "The states at the Fermi level are averaged over about 0.1 eV.", "A label such as Ag1 counts that element's sites, in the structure's order.", "The formation energy is relative to fcc Ag and fcc Au.", "Our list of phases has no other structure of this formula, so none was compared."], "structure": {"cell": {"a": 8.25, "b": 8.226, "c": 8.234}, "sites": [["Ag", "2a", 0, 0, 0], ["Ag", "4c", 0.2498, 0, 0.2492], ["Au", "2a", 0, 0, 0.4977], ["Au", "2b", 0.5, 0, 0.0009], ["Au", "2b", 0.5, 0, 0.4982], ["Au", "4c", 0.2495, 0, 0.7505], ["Au", "4d", 0, 0.2491, 0.2492], ["Au", "4e", 0.5, 0.2491, 0.2496], ["Au", "8f", 0.2493, 0.2496, 0.9997]], "relaxed_in": "r²SCAN", "before_relaxation": {"source": "a calculated one from the Alexandria database", "space_group": "Amm2", "cell": {"a": 8.049, "b": 8.468, "c": 8.467}, "sites": [["Ag", "2a", 0, 0, 0], ["Ag", "4c", 0.2497, 0, 0.2492], ["Au", "2a", 0, 0, 0.4983], ["Au", "2b", 0.5, 0, 0.0009], ["Au", "2b", 0.5, 0, 0.4983], ["Au", "4c", 0.2499, 0, 0.7504], ["Au", "4d", 0, 0.2492, 0.2493], ["Au", "4e", 0.5, 0.2491, 0.2496], ["Au", "8f", 0.2496, 0.2497, 0.9997]]}}, "values": {"formation_energy_eV_per_atom": -0.041, "energy_above_hull_meV_per_atom": 4, "cohesive_energy_eV_per_atom": 3.36, "band_gap_eV": 0.0, "states_at_fermi_level_per_eV_per_atom": 0.24, "unenhanced_sommerfeld_coefficient_mJ_per_K2_per_mol_of_atoms": 0.56, "density_g_per_cm3": 17.14, "volume_Å3_per_atom": 17.46, "magnetic_order": "none", "formation_energy_with_spin_orbit_eV_per_atom": -0.039, "band_gap_with_spin_orbit_eV": 0.0, "states_at_fermi_level_with_spin_orbit_per_eV_per_atom": 0.25, "dimensions_of_bonding": 3, "is_polar": true, "nearest_neighbours_Å": {"Ag–Au": 2.9, "Au–Au": 2.9}, "neighbours": {"Ag1": "10 Au (2 at 2.90, 6 at 2.91 and 2 at 2.92 Å) and 2 Ag at 2.91 Å [cuboctahedron]", "Ag2": "11 Au (3 at 2.90, 6 at 2.91 and 2 at 2.92 Å) and 1 Ag at 2.91 Å [cuboctahedron]", "Au1, Au2, Au3 and Au6": "10 Au at 2.90 to 2.93 Å and 2 Ag at 2.90 to 2.91 Å [cuboctahedron]", "Au4": "11 Au at 2.90 to 2.93 Å and 1 Ag at 2.91 Å [cuboctahedron]", "Au5": "8 Au (1 at 2.90, 6 at 2.91 and 1 at 2.92 Å) and 4 Ag (1 at 2.90, 2 at 2.91 and 1 at 2.92 Å) [cuboctahedron]", "Au7": "9 Au (1 at 2.90, 4 at 2.91 and 4 at 2.92 Å) and 3 Ag (1 at 2.90, 1 at 2.91 and 1 at 2.92 Å) [cuboctahedron]"}, "lowest_mixture_of_other_formulas": [{"formula": "AgAu3", "space_group": "Pm-3m", "share_of_atoms": 0.55, "formation_energy_eV_per_atom": -0.06, "structure_is_from": "the Materials Project"}, {"formula": "AgAu8", "space_group": "I4/mmm", "share_of_atoms": 0.45, "formation_energy_eV_per_atom": -0.028, "structure_is_from": "Alexandria"}], "energy_above_that_mixture_meV_per_atom": 4}, "notes_on_the_results": {"notes": ["The relaxed crystal is itself among the listed phases, one from Alexandria.", "No lower state came from starting with parallel spins.", "Its electrons could fill whole bands, but these overlap the next by at least 1.34 eV."]}, "run_times": {"relaxation_and_ground_state": ["The learned potential PET-MAD, first guess at the structure, which DFT may not use (16 atoms): 9 s on 4 vCPUs (AMD EPYC).", "r²SCAN single point, 2 runs (16 atoms): 42 s (108 k-points, light settings) and 57 s (32 k-points, spin-polarised) on 4 vCPUs (Intel Xeon).", "r²SCAN single point, 3 runs (16 atoms): from 12 s (108 k-points, spin-polarised, light settings) to 29 s (300 k-points) on 16 vCPUs, summing to 55 s.", "r²SCAN relaxation, 2 runs (16 atoms): 17 s (300 k-points, 4 steps) and 39 s (150 k-points, 5 steps) on 16 vCPUs.", "r²SCAN single point with band energies (16 atoms, 150 k-points, bands at 145 k-points): 27 s on 16 vCPUs (AMD EPYC).", "r²SCAN single point with density of states (16 atoms, 64 k-points, 512-point k-mesh for the density of states): 43 s on 16 vCPUs (Intel Xeon).", "r²SCAN+SOC single point with density of states (16 atoms, 64 k-points, 512-point k-mesh for the density of states): 1.9 min on 16 vCPUs (Intel Xeon).", "Together these used 86 vCPU-minutes."]}}